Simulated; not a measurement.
{"formula": "C18H15FO", "space_group": "Pc", "property": "spin–orbit splittings at the band edges", "method": {"name": "r²SCAN with spin–orbit coupling", "program": "dft", "known_error": "In our tests on 11 semiconductors with no atom heavier than tellurium, r²SCAN's split-off energies were typically 5% under the measured ones (in Carrier and Wei, arXiv:cond-mat/0403409), while its gaps are usually too narrow, and its spin splittings have had only one test against measurement (Sakano et al., arXiv:1205.3005)."}, "notes": ["The bands, and so the gap, were made self-consistent with spin–orbit coupling, with no atom moved.", "Coordinates of k are in the reciprocal axes of the conventional cell.", "The remaining notes are on the crystal's structure and ground state.", "In a crystal of molecules, the gap in r²SCAN+rVV10 was typically 35 to 45% narrower than by G₀W₀ in our tests."], "structure": {"cell": {"a": 5.565, "b": 8.823, "c": 13.222, "beta": 100.02}, "sites": [["C", "2a", 0, 0.0185, 0], ["C", "2a", 0.0263, 0.1988, 0.3909], ["C", "2a", 0.111, 0.0558, 0.428], ["C", "2a", 0.1378, 0.2747, 0.3164], ["C", "2a", 0.2298, 0.3404, 0.2524], ["C", "2a", 0.2621, 0.3071, 0.688], ["C", "2a", 0.2941, 0.44, -0.0027], ["C", "2a", 0.3306, 0.1609, 0.7201], ["C", "2a", 0.3409, 0.4136, 0.1734], ["C", "2a", 0.4289, 0.4263, 0.7063], ["C", "2a", 0.5436, 0.316, 0.1405], ["C", "2a", 0.5481, 0.3696, 0.0319], ["C", "2a", 0.5666, 0.1318, 0.771], ["C", "2a", 0.6668, 0.396, 0.7556], ["C", "2a", 0.7343, 0.2495, 0.7878], ["C", "2a", 0.7214, 0.1907, 0.5007], ["C", "2a", 0.8058, 0.0488, 0.5366], ["C", "2a", 0.8298, 0.2656, 0.4282], ["H", "2a", 0.0666, 0.1284, 0.029], ["H", "2a", 0.0788, 0.3293, 0.6477], ["H", "2a", 0.1884, 0.3857, 0.9298], ["H", "2a", 0.1998, 0.0692, 0.7047], ["H", "2a", 0.2643, 0.0049, 0.4001], ["H", "2a", 0.3064, 0.4389, 0.4816], ["H", "2a", 0.5849, 0.2741, 0.9846], ["H", "2a", 0.5706, 0.2425, 0.5301], ["H", "2a", 0.6202, 0.0177, 0.796], ["H", "2a", 0.6947, 0.4519, 0.0327], ["H", "2a", 0.7192, 0.32, 0.1916], ["H", "2a", 0.7201, 0.0085, 0.0932], ["H", "2a", 0.7643, 0.3761, 0.4003], ["H", "2a", 0.8033, 0.4848, 0.7686], ["H", "2a", 0.9197, 0.2271, 0.8255], ["O", "2a", 0.1621, 0.4178, 0.0805], ["F", "2a", 0.4642, 0.1652, 0.1385]], "relaxed_in": "r²SCAN+rVV10", "starting_structure": "a measured one from the Crystallography Open Database"}, "values": {"r²SCAN_gap_without_the_coupling_eV": 3.81, "r²SCAN_gap_with_the_coupling_eV": 3.81, "valence_top_at": "zone-boundary point k = (0.5, 0.5, 0)", "conduction_bottom_at": "zone-boundary point k = (0.5, 0.5, 0)", "valence_spin_splitting_meV": 0, "valence_spin_splitting_coefficient_α_eV_Å": "under 0.05", "conduction_spin_splitting_meV": 0, "conduction_spin_splitting_coefficient_α_eV_Å": "under 0.05"}, "ground_state": {"method": "r²SCAN+rVV10", "program": "dft", "energy_above_hull_meV_per_atom": 247, "magnetic_order": "none"}, "notes_on_the_results": {"notes": ["Without the coupling, neither edge is a threefold level that lies clear of the other bands, so no split-off energy is given.", "Spins at the valence edge: the band's two branches lie within 1 meV of each other. Near the zone-boundary point k = (0.5, 0.5, 0) they have no splitting that is linear in k, or one with a coefficient under 0.05 eV Å.", "Spins at the conduction edge: the band's two branches lie within 1 meV of each other. Near the zone-boundary point k = (0.5, 0.5, 0) they have no splitting that is linear in k, or one with a coefficient under 0.05 eV Å.", "The remaining notes are on the crystal's structure and ground state.", "Its volume ends 5% smaller than in the measured structure from which it began. The calculation leaves out thermal and zero-point expansion."]}, "run_times": {"this_property": ["r²SCAN single point, 2 runs (70 atoms): 5 s (16 k-points) and 32 s (72 k-points) on 16 vCPUs.", "r²SCAN single point with band energies, 3 runs (70 atoms, 16 k-points): from 14 s (bands at 19 k-points) to 24 s (bands at 67 k-points) on 16 vCPUs (AMD EPYC), summing to 57 s.", "r²SCAN+SOC single point with band energies (70 atoms, 16 k-points, with a search for the band edges over many further k-points): 90 s on 16 vCPUs (AMD EPYC).", "Together these used 49 vCPU-minutes."]}}